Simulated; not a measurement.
{"formula": "K2CaMgF6", "space_group": "P4/mmm", "property": "spin–orbit splittings at the band edges", "method": {"name": "r²SCAN with spin–orbit coupling", "program": "dft", "known_error": "In our tests on 11 semiconductors with no atom heavier than tellurium, r²SCAN's split-off energies were typically 5% under the measured ones (in Carrier and Wei, arXiv:cond-mat/0403409), while its gaps are usually too narrow, and its spin splittings have had only one test against measurement (Sakano et al., arXiv:1205.3005)."}, "notes": ["The bands, and so the gap, were made self-consistent with spin–orbit coupling, with no atom moved.", "The crystal has an inversion, which with time reversal keeps every level twofold, so no band's spins are split.", "The remaining notes are on the crystal's structure and ground state.", "The gap of a halide in r²SCAN is typically 25 to 35% too narrow, by our tests."], "structure": {"cell": {"a": 5.897, "c": 4.265}, "sites": [["K", "2e", 0, 0.5, 0.5], ["Ca", "1a", 0, 0, 0], ["Mg", "1c", 0.5, 0.5, 0], ["F", "1b", 0, 0, 0.5], ["F", "1d", 0.5, 0.5, 0.5], ["F", "4j", 0.2653, 0.2653, 0]], "relaxed_in": "r²SCAN", "starting_structure": "a calculated one, made by putting other elements into a structure from the Materials Project or the Crystallography Open Database and relaxing it with the learned potential PET-OMat"}, "values": {"r²SCAN_gap_without_the_coupling_eV": 7.44, "r²SCAN_gap_with_the_coupling_eV": 7.42, "valence_top_at": "Z", "conduction_bottom_at": "Γ", "valence_spin_splitting_meV": 0, "valence_spin_splitting_coefficient_α_eV_Å": 0, "conduction_spin_splitting_meV": 0, "conduction_spin_splitting_coefficient_α_eV_Å": 0}, "ground_state": {"method": "r²SCAN", "program": "dft", "energy_above_hull_meV_per_atom": 32, "magnetic_order": "none"}, "notes_on_the_results": {"notes": ["Without the coupling, the valence edge at Z has three levels within 172 meV. With it, the second pair of levels there lies 27 meV lower than the first, and the third 187 meV lower. The closest fit to one threefold level has a split-off energy of 43 meV. That doesn't count as a value, since unrelated levels can fit so small an energy by chance.", "Without the coupling, the conduction edge isn't a threefold level that lies clear of the other bands, so it gets no split-off energy."]}, "run_times": {"this_property": ["r²SCAN+SOC single point with band energies (10 atoms, 72 k-points, with a search for the band edges over many further k-points): 8 s on 16 vCPUs (Intel Xeon)."]}}